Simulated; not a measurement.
{"formula": "C5H10N3O4P", "space_group": "P-1", "property": "refractive index and optical absorption", "method": {"name": "r²SCAN+rVV10 by independent particles, moved to HSE06's gap, without excitons, local fields, phonons or spin–orbit coupling", "program": "dft", "known_error": "In our tests on three crystals of molecules or rare-gas atoms the refractive index was 6 to 9% too high, partly because their relaxed cells are denser than the measured ones."}, "notes": ["Local fields, which are strong in a molecule or a molecular ion, would lower the index most along its bonds, and can halve the birefringence, though they hardly changed a carbonate's.", "The onsets rest on HSE06's gap, which is too narrow in such crystals, and leave out excitons, which lower a real edge and so take back much of that error, or reverse it. In our two tests, that gap lay 0.3 and 0.4 eV above the measured edge of absorption.", "Coordinates of k are in the reciprocal axes of the conventional cell.", "The remaining notes are on the crystal's structure and ground state.", "In a crystal of molecules, the gap in r²SCAN+rVV10 was typically 35 to 45% narrower than by G₀W₀ in our tests."], "values": {"refractive_index_at_long_wavelengths": 1.67, "electronic_permittivity": 2.8, "refractive_index_at_589_nm": 1.71, "refractive_index_at_589_nm_by_polarisation": {"at 33° from b": 1.52, "at 5° from a": 1.77, "at 41° from c": 1.82}, "birefringence_at_long_wavelengths": 0.272, "birefringence_at_589_nm": 0.3, "abbe_number": 29, "onset_of_direct_absorption_at_1_per_μm_eV": 4.32, "onset_above_band_gap_eV": 0.08, "onset_of_direct_absorption_at_10_per_μm_eV": 4.33, "direct_absorption_at_589_nm_per_μm": 0, "efficiency_of_an_ideal_solar_cell_0.5_μm_thick_by_direct_absorption_percent": 0.0}, "structure": {"cell": {"a": 6.09, "b": 7.199, "c": 9.87, "alpha": 99.25, "beta": 99.41, "gamma": 103.06}, "sites": [["C", "2i", 0.0179, 0.4412, 0.1986], ["C", "2i", 0.1425, 0.7746, 0.0109], ["C", "2i", 0.1983, 0.5291, 0.7865], ["C", "2i", 0.2294, 0.5407, 0.3079], ["C", "2i", 0.3841, 0.6311, 0.8897], ["H", "2i", 0.0344, 0.0895, 0.8633], ["H", "2i", 0.0738, 0.1665, 0.4706], ["H", "2i", 0.1889, 0.6185, 0.4005], ["H", "2i", 0.218, 0.4326, 0.6959], ["H", "2i", 0.2652, 0.9764, 0.1949], ["H", "2i", 0.3192, 0.4333, 0.3377], ["H", "2i", 0.3488, 0.6435, 0.2664], ["H", "2i", 0.4989, 0.8303, 0.0806], ["H", "2i", 0.4375, 0.1226, 0.4382], ["H", "2i", 0.4389, 0.3738, 0.11], ["P", "2i", 0.2794, 0.9737, 0.6476], ["O", "2i", 0.0601, 0.7985, 0.5845], ["O", "2i", 0.2921, 0.1206, 0.5522], ["O", "2i", 0.2845, 0.0542, 0.7989], ["O", "2i", 0.4907, 0.8803, 0.6477], ["N", "2i", 0.0448, 0.3237, 0.0874], ["N", "2i", 0.1241, 0.8968, 0.1214], ["N", "2i", 0.3553, 0.7522, 1.0004]], "relaxed_in": "r²SCAN+rVV10", "starting_structure": "a measured one from the Crystallography Open Database"}, "ground_state": {"method": "r²SCAN+rVV10", "program": "dft", "energy_above_hull_meV_per_atom": 126, "magnetic_order": "none"}, "notes_on_the_results": {"notes": ["Every transition is moved up by 0.87 eV, which makes the least direct gap 4.32 eV, as in HSE06. The band gap in HSE06 is 4.24 eV, and without phonons nothing is absorbed between the two.", "The transition across r²SCAN+rVV10's least direct gap, at a point near k = (−0.09, 0.38, 0.34), is weak: its Kane energy 2|p|²/m is 0.30 eV, as a mean over polarisations. The first transition at that point whose mean Kane energy is 1 eV or more lies 1.41 eV higher. But absorption is strong just above that gap, so the transition across the least direct gap doesn't describe the edge.", "Some polarisation reaches 1 per μm at 4.32 eV, and each has done so by 5.23 eV. But they don't all reach it at once until 5.41 eV.", "Up to 11 eV, the mean ε₂, smoothed by 0.1 eV, has 5 peaks, of which the lowest in energy and the most prominent are 1.8 at 4.6 eV, 3.7 at 5.8 eV, 1.9 at 6.5 eV and 0.99 at 7.2 eV.", "The remaining notes are on the crystal's structure and ground state.", "Its volume ends 6% smaller than in the measured structure from which it began. The calculation leaves out thermal and zero-point expansion.", "Another structure of this formula, in space group P-1 too, made of separate C₅H₈N₃ and H₂PO₄ groups whose atoms are bonded differently, lies 17 meV per atom below the crystal."]}, "run_times": {"this_property": ["HSE06 single point with band energies (46 atoms, 18 k-points, bands at 9 k-points): 27 s on 16 vCPUs (AMD EPYC).", "r²SCAN+rVV10 single point with independent-particle optics (46 atoms, 48 k-points, 178 bands, k·p interpolation between the k-points): 52 s on 16 vCPUs (Intel Xeon).", "r²SCAN+rVV10 single point with independent-particle optics (46 atoms, 48 k-points, 1 k-point for the optics, 63 empty bands): 34 s on 16 vCPUs (AMD EPYC).", "Together these used 30 vCPU-minutes."]}}